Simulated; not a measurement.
{"formula": "CdCr2Se4", "space_group": "Fd-3m", "property": "the elastic constants, and the bulk, shear and Young's moduli", "method": {"name": "small strains, starting from the crystal as relaxed in optB86b-vdW", "program": "VASP 6.6.1", "run_in": "optB86b-vdW", "as_run": ["VASP strained the relaxed crystal, in optB86b-vdW."], "in_general": "The cell is strained slightly along each independent direction, its atoms are relaxed, and the elastic constants are read from the stresses, in the ground state's own method and magnetic order. The moduli are Hill's means for a dense polycrystal at 0 K. They say how a perfect crystal gives at first, and nothing of when it yields or breaks. Our DFT code, VASP or ABINIT gives the forces and stresses, and our own scripts fit the constants to them. Outside our DFT code they also relax the atoms, and they correct VASP's stress for its cutoff."}, "notes": ["VASP strained the relaxed crystal, in optB86b-vdW."], "values": {"bulk_modulus_in_GPa": 71, "shear_modulus_in_GPa": 24, "Young's_modulus_in_GPa": 64}, "structure": {"origin_choice": 2, "cell": {"a": 10.78}, "sites": [["Cd", "8a", 0.125, 0.125, 0.125], ["Cr", "16d", 0.5, 0.5, 0.5], ["Se", "32e", 0.2651, 0.2651, 0.2651]], "relaxed_in": "optB86b-vdW", "starting_structure": "a measured one from the Crystallography Open Database"}, "notes_on_the_results": {"notes": ["Elastic constants in GPa (atoms relaxed under strains of about 1%): C₁₁ = 91.4, C₁₂ = 61.3, C₄₄ = 32.5.", "A polycrystal, by Hill's mean: bulk modulus 71.3 GPa, shear modulus 23.9 GPa, Young's modulus 64.5 GPa, Poisson's ratio 0.35."]}, "run_times": {"this_calculation": ["The learned potential PET-OMat, finite-difference Hessian to precondition DFT's relaxation, 3 runs (14 atoms): 14 s each on 4 vCPUs (AMD EPYC), summing to 42 s.", "VASP, optB86b-vdW relaxation in a fixed cell for the elastic constants, 3 runs (14 atoms, 8×8×8 k-mesh, spin-polarised): from 9.8 min (2 steps) to 37 min (3 steps) on 16 vCPUs, summing to 80 min.", "Together these used 22 vCPU-hours."]}}